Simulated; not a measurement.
{"formula": "BaThBr6", "space_group": "Pmma", "property": "refractive index and optical absorption", "method": {"name": "r²SCAN+rVV10 by independent particles, moved to HSE06's gap, without excitons, local fields, phonons or spin–orbit coupling", "program": "dft", "known_error": "In our tests on 54 crystals with direct gaps over 1.2 eV, it missed the refractive index measured below the gap by 3% on average, while Abbe numbers were about a quarter too high, and absorption near the edge was often only half the measured."}, "notes": ["Local fields would lower the index and the absorption most for light polarised perpendicular to its layers. In our tests on four layered semiconductors, that index less the one within the layers was 0.2 to 0.6 too high, so a large birefringence may be half the real one, and a small one many times too small or of the wrong sign.", "The onsets share the error of HSE06's gap. In our tests on 150 semiconductors to which it gave 1 to 4 eV, HSE06 missed the measured gap by 0.3 eV on average, and was up to about 1 eV too narrow in ionic ones.", "The remaining notes are on the crystal's structure and ground state.", "The gap of a halide in r²SCAN+rVV10 is typically 25 to 35% too narrow, by our tests.", "With spin–orbit coupling a gap in r²SCAN+rVV10 is usually too narrow, so it needn't be nearer the real one than the gap without."], "caution": "Some of these results are doubtful; see the notes after them.", "structure": {"cell": {"a": 9.434, "b": 4.545, "c": 11.584}, "sites": [["Ba", "2e", 0.25, 0, 0.2472], ["Th", "2f", 0.25, 0.5, 0.7682], ["Br", "2e", 0.25, 0, 0.5899], ["Br", "2f", 0.25, 0.5, 0.0405], ["Br", "4i", 0.0717, 0, 0.8622], ["Br", "4j", 0.0366, 0.5, 0.3497]], "relaxed_in": "r²SCAN+rVV10", "starting_structure": "a calculated one from the Materials Project"}, "values": {"refractive_index_at_long_wavelengths": 2.03, "electronic_permittivity": 4.12, "refractive_index_at_589_nm": 2.09, "refractive_index_at_589_nm_by_polarisation": {"along a": 2.08, "along b": 2.12, "along c": 2.06}, "birefringence_at_long_wavelengths": 0.058, "birefringence_at_589_nm": 0.063, "abbe_number": 24, "onset_of_direct_absorption_at_1_per_μm_eV": 4.23, "onset_above_band_gap_eV": 0.23, "onset_of_direct_absorption_at_10_per_μm_eV": 4.36, "direct_absorption_at_589_nm_per_μm": 0, "efficiency_of_an_ideal_solar_cell_0.5_μm_thick_by_direct_absorption_percent": 0.0}, "ground_state": {"method": "r²SCAN+rVV10", "program": "dft", "energy_above_hull_meV_per_atom": 45, "magnetic_order": "none"}, "notes_on_the_results": {"notes": ["Every transition is moved up by 0.99 eV, which makes the least direct gap 4.01 eV, as in HSE06. That is also its band gap, to within 0.02 eV.", "The transition across r²SCAN+rVV10's least direct gap, at Γ, is forbidden or nearly so: its Kane energy 2|p|²/m is under 0.01 eV. The first transition at that point whose mean Kane energy is 1 eV or more lies 2.10 eV higher.", "The polarisations' onsets lie close together: their spread, from where one reaches 1 per μm to where all do, is 0.01 eV.", "Up to 11 eV, the mean ε₂, smoothed, has peaks of 2.5 at 4.6 eV and 7.7 at 8.3 eV.", "Spin–orbit coupling, which is left out, narrows the least direct gap by 0.14 eV, and may move the onsets by as much."]}, "run_times": {"this_property": ["HSE06 single point with band energies (16 atoms, 20 k-points, bands at 6 k-points): 29 s on 16 vCPUs (AMD EPYC).", "r²SCAN+rVV10 single point with independent-particle optics, 2 runs (16 atoms, 40 k-points): 50 s (1 k-point for the optics, 70 empty bands) and 12 min (121 empty bands) on 4 vCPUs (AMD EPYC).", "Together these used 59 vCPU-minutes."]}}